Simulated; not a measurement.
{"series": "Guests put into the same voids of amorphous Ta₅₀Si₂₀N₃₀, in which only the guest changes", "guest": "Ir", "host": "amorphous Ta₅₀Si₂₀N₃₀", "what": "One extra Ir atom, put in turn into each cell's roomiest void and the roomiest that lies 4.5 Å or more from that, and the lowest way that was found out of the place in which it comes to rest. That can be the site of a host atom, which it has pushed away. These are single hops, often uphill or with neighbours moving too, and not a path across the film.", "method": "Plane-wave PAW DFT in our DFT code, in neutral cells at the host's own lattice, with a Gaussian smearing of 0.1 eV and no vibrational terms. r²SCAN relaxed the atoms to about 0.025 eV/Å, and ran climbing-image elastic bands to 0.06, at the one k-point (¼, ¼, ¼) and without the program's default test that a top has only one unstable direction. Its energies are single points with a search for lower electronic states, on a shifted 2×2×2 mesh, with a smooth cutoff centred on 570 eV, and are extrapolated to no smearing. PBEsol and RPBE have the same structures, scaled to the host's volume in that functional, with no relaxation or search of their own, so a very low barrier can come out negative. They start from r²SCAN's state, or for a foreign guest from V to Ni afresh, with a moment on it.", "search": "The learned potential PET-MAD-S 1.6 let the guest fall, up to six times, to any lower state that it found within 2 Å or behind a barrier under 0.3 eV. It then pulled it in up to 16 directions until it rested in a well 2 Å or more away, and relaxed up to six of those paths. r²SCAN ran up to four of the lowest. From r²SCAN's start, another learned potential then made bands to up to 32 points around the guest, and r²SCAN ran up to three of the lowest. Where r²SCAN met a lower start, both searches proposed again from there, for up to six rounds in all. r²SCAN's lowest band from the last start that moves the guest 1.8 Å or more is given, with any that ends in a well preferred.", "definitions": "The solution energy is the cell's with the guest, less the host's and that of an atom of the guest's element. Where the host relaxed to a lower state once the guest was taken out, that state is the reference (host_settled_by_eV). The barrier is the path's top over its start, and the top over the element is the sum of those two. Any settling of the glass along the path counts in its top and end. Where the guest's resting place includes the chief moves of a still lower state, which the same cell reached once a guest was taken out in another run, that one is the reference (host_settled_in_another_run_by_eV). An element's reference is its crystal, relaxed in each functional: face-centred cubic Ir. A rate is (kT/h) exp(−barrier/kT), with that prefactor assumed, for a guest that is already at the start. It ignores the hop back, and so is no rate of diffusion. Neighbours lie within 0.45 Å of the sum of the two covalent radii. Charges and volumes are Bader's, and are null where the program warned of unstable basins at or beside the guest, and for Be, whose charges proved erratic. Moments are Hirshfeld's, and in a host that is otherwise no magnet a small one on the cell alone may be an artefact. atoms_near lists those within 3.6 Å of the guest, by their x, y and z from it in Å. band is at the one k-point, and gives each image's distance of the guest from its start in Å, and its energy in eV. Of the other bands, an unfinished one was usually stopped as too high, so its top is no saddle, and one to no well ends under 0.05 eV below its top. band's_warnings are the program's own codes. estimated_change_at_a_relaxed_volume_eV comes from the pressures and the bulk modulus, and isn't included in any value.", "lab_check": "This missed its check. It rests on three loose measurements of Cu's activation energy, with a mark of 25% on average. The last probably includes the energy of solution, and our mean top over the element is 58% under it. We found no value that we could use for amorphous Ta–N, Ta–Si–N, Ti–Si–N, W–N or a carbide. In 32 scored cases in metallic glasses the same barrier was on average 53% off, and too low in all. So these single hops' barriers and rates shouldn't be taken for those of long-range diffusion. No solution energy was checked.", "known_errors": "Sites differ, so in nitrides and carbides a case's mean solution energy has a standard error of about 0.24 eV (34% of its typical size), and its mean barrier one of 0.23 eV (18%). In other hosts those are 0.16 eV (26%) and 0.18 eV (16%). A missed path leaves a barrier too high, and a missed site leaves a solution energy too high and usually its barrier too low. A settling of the glass that no run exposed counts as binding, and leaves a solution energy too low. The later rounds of the search lowered the first round's top by over 0.1 eV in 161 of 791 voids. In 5% of hops the motion across the top is chiefly the host's, so the barrier of the guest's own step may differ. In 15 cases, a search twice as hard from another seed moved 90 solution energies by a mean of 0.24 eV (31% of their mean size): 22 down and 14 up by over 0.1 eV, and at worst by 2.0. It moved 88 barriers by a mean of 0.29 eV (22% of their mean size): 22 down and 24 up by over 0.1 eV, and at worst by 2.5. It moved those 15 cases' mean barriers by a mean of 0.16 eV (12% of their mean size). Going from the one k-point to the mesh moved 1309 barriers of voids and vacancies by a mean of 0.05 eV (5% of their mean size), and a 3×3×3 mesh then moved 16 voids' barriers by a mean of 0.02 eV (1% of their mean size). VASP's r²SCAN, on the same structures, differed from 23 barriers by a mean of 0.005 eV (0.5% of their mean size). The test of a top's order left 13 voids' barriers unchanged, 12 of them in metallic glasses. Three more, in trial cells of nitrides, gave no comparison, as the repeat found a lower start. No larger cell was tried.", "the_host": {"cells": "3 periodic cells with no surface, chosen from four or five for a low energy and no strong Bragg peak, though so small a cell can be partly ordered or demixed. Learned potentials quenched them from the melt (NEP89, under 1 GPa, at about 9, 30 and 100 K/ps), with springs to keep hot anions from pairing. The learned PET-MAD-S 1.6 annealed each briefly and kept whichever of 750 or more local disturbances, swaps of unlike atoms among them, lowered it, and r²SCAN relaxed it to about zero stress. Such a glass can still settle further, and a deposited film can be more porous, less pure or crystalline.", "atoms_in_a_cell": {"N": 33, "Si": 22, "Ta": 55}, "in_r²SCAN_without_spin": {"density_g_cm3": 12.28, "one_cell's_rough_bulk_modulus_GPa": 220, "states_at_the_Fermi_level_per_eV_and_atom": 0.37, "mean_Bader_charges_e": {"N": -1.72, "Si": -0.85, "Ta": 1.37}}}, "over_the_voids": {"solution_energy_eV": {"count": 6, "mean": {"PBEsol": -0.41, "RPBE": -0.47}, "r²SCAN's_range": [-1.45, -0.05], "r²SCAN's_standard_error": 0.22, "methods'_agreement_beyond_0.05_eV": {"on_each_member's_sign": {"agree": 4, "disagree": 1, "too_close_to_tell": 1}, "on_each_pair's_order": {"agree": 14, "disagree": 1}}}, "barrier_eV": {"count": 6, "mean": {"r²SCAN": 1.52, "PBEsol": 1.48, "RPBE": 1.39}, "r²SCAN's_range": [0.86, 2.35], "r²SCAN's_standard_error": 0.23, "methods'_agreement_beyond_0.05_eV": {"on_each_member's_sign": {"agree": 6, "disagree": 0}, "on_each_pair's_order": {"agree": 14, "disagree": 0, "too_close_to_tell": 1}}}, "top_over_the_element_eV": {"count": 6, "mean": {"r²SCAN": 0.91, "PBEsol": 1.07, "RPBE": 0.92}, "r²SCAN's_range": [-0.5, 1.4], "r²SCAN's_standard_error": 0.3, "methods'_agreement_beyond_0.05_eV": {"on_each_member's_sign": {"agree": 6, "disagree": 0}, "on_each_pair's_order": {"agree": 12, "disagree": 1, "too_close_to_tell": 2}}}}, "voids": [{"cell": 1, "solution_energy_eV": {"r²SCAN": -1.45, "PBEsol": -1.27, "RPBE": -1.27}, "barrier_eV": {"r²SCAN": 0.95, "PBEsol": 0.9, "RPBE": 0.84}, "top_over_the_element_eV": {"r²SCAN": -0.5, "PBEsol": -0.37, "RPBE": -0.44}, "end_over_start_eV": {"r²SCAN": 0.19, "PBEsol": 0.23, "RPBE": 0.23}, "log10_of_the_hop's_rate_per_s": {"100 °C": {"r²SCAN": 0.0, "PBEsol": 0.7, "RPBE": 1.6, "spread": 1.6}, "400 °C": {"r²SCAN": 6.0, "PBEsol": 6.4, "RPBE": 6.9, "spread": 0.9}}, "in_r²SCAN": {"start's_distance_from_the_void_Å": 0.6, "at_the_start": {"neighbours": {"Si": {"count": 4, "shortest_Å": 2.33, "mean_Å": 2.46}, "Ta": {"count": 4, "shortest_Å": 2.64, "mean_Å": 2.75}}, "charge_e": -1.99, "volume_Å³": 22.2, "moment_μB": 0.0, "atoms_near": "Si -1.84 -1.42 -0.10; Si -0.59 -0.66 -2.22; Si 1.16 1.18 1.73; Ta 0.62 -1.60 2.01; Ta 1.92 0.52 -1.77; Ta -1.73 0.46 2.02; Si 2.52 -1.06 0.19; Ta -0.21 2.97 0.00; N -1.79 2.27 -1.32; N 1.01 2.56 -1.75; N -1.76 2.51 1.45"}, "host_atoms_displaced_over_1_Å_at_the_start": {}, "rise_in_the_cell's_pressure_on_insertion_GPa": 1.55, "estimated_change_at_a_relaxed_volume_eV": {"solution_energy": -0.05, "barrier": -0.03}, "at_the_top": {"neighbours": {"Si": {"count": 4, "shortest_Å": 2.27, "mean_Å": 2.36}, "Ta": {"count": 3, "shortest_Å": 2.69, "mean_Å": 2.81}}, "charge_e": -1.98, "volume_Å³": 23.2, "moment_μB": 0.0, "atoms_near": "Si -1.05 0.82 -1.85; Si 0.94 -2.08 -0.41; Si -1.89 -0.54 1.34; Si 2.34 0.18 0.78; Ta 1.58 1.87 -1.12; Ta 0.45 -0.30 2.66; Ta 0.64 -0.87 -2.81; Si 0.94 2.41 2.14; Si -0.16 -2.73 2.02; N 2.40 0.43 -2.59; Si -2.59 -2.44 0.09"}, "moving_most_across_the_top": "the guest", "at_the_end": {"neighbours": {"Si": {"count": 5, "shortest_Å": 2.26, "mean_Å": 2.37}, "Ta": {"count": 4, "shortest_Å": 2.91, "mean_Å": 2.98}}, "charge_e": -2.49, "volume_Å³": 23.6, "moment_μB": 0.0}, "jump_Å": 2.4, "neighbours_left_behind": 5, "other_atoms_that_moved_over_1_Å": ["Si 1.1"], "band": [[0.0, 0.0], [0.0, -0.03], [0.2, 0.25], [0.9, 0.91], [1.4], [2.0, 0.84], [2.4, 0.34]], "band's_warnings": ["neb_end_point"], "other_bands'_tops_eV": ["1.08", "1.08", "1.63 (unfinished)", "1.63 (unfinished)"], "moved_with_spin": false, "rise_in_the_cell's_pressure_from_start_to_top_GPa": 0.38}}, {"cell": 1, "took_the_site_of_a_host_atom": "Si", "solution_energy_eV": {"r²SCAN": -0.94, "PBEsol": -0.77, "RPBE": -0.73}, "barrier_eV": {"r²SCAN": 2.35, "PBEsol": 2.45, "RPBE": 2.25}, "top_over_the_element_eV": {"r²SCAN": 1.4, "PBEsol": 1.68, "RPBE": 1.52}, "end_over_start_eV": {"r²SCAN": 1.94, "PBEsol": 1.99, "RPBE": 1.92}, "log10_of_the_hop's_rate_per_s": {"100 °C": {"r²SCAN": -18.8, "PBEsol": -20.2, "RPBE": -17.5, "spread": 2.7}, "400 °C": {"r²SCAN": -4.4, "PBEsol": -5.2, "RPBE": -3.7, "spread": 1.5}}, "in_r²SCAN": {"start's_distance_from_the_void_Å": 2.1, "at_the_start": {"neighbours": {"Si": {"count": 2, "shortest_Å": 2.45, "mean_Å": 2.47}, "Ta": {"count": 7, "shortest_Å": 2.66, "mean_Å": 2.84}}, "charge_e": -1.7, "volume_Å³": 22.3, "moment_μB": 0.0}, "host_atoms_displaced_over_1_Å_at_the_start": {"Si": 2, "Ta": 2}, "rise_in_the_cell's_pressure_on_insertion_GPa": 1.7, "estimated_change_at_a_relaxed_volume_eV": {"solution_energy": -0.06, "barrier": -0.06}, "at_the_top": {"neighbours": {"N": {"count": 1, "shortest_Å": 2.21, "mean_Å": 2.21}, "Si": {"count": 2, "shortest_Å": 2.4, "mean_Å": 2.44}, "Ta": {"count": 8, "shortest_Å": 2.48, "mean_Å": 3.1}}, "charge_e": -1.41, "volume_Å³": 22.5, "moment_μB": 0.0}, "moving_most_across_the_top": "the guest", "at_the_end": {"neighbours": {"N": {"count": 1, "shortest_Å": 2.12, "mean_Å": 2.12}, "Si": {"count": 2, "shortest_Å": 2.39, "mean_Å": 2.4}, "Ta": {"count": 8, "shortest_Å": 2.49, "mean_Å": 2.96}}, "charge_e": -1.61, "volume_Å³": 21.8, "moment_μB": 0.0}, "jump_Å": 2.4, "neighbours_left_behind": 5, "other_atoms_that_moved_over_1_Å": [], "band": [[0.0, 0.0], [0.2, 0.02], [0.3, 0.37], [0.7, 1.04], [1.0, 1.57], [1.4, 1.97], [1.6, 2.23], [1.9, 2.38], [2.2, 2.21], [2.4, 2.1], [2.4, 1.99]], "other_bands'_tops_eV": ["2.29 (to no well)", "2.66 (unfinished)", "2.73 (unfinished)"], "proposed_paths_that_gave_no_band": 1, "moved_with_spin": false, "rise_in_the_cell's_pressure_from_start_to_top_GPa": 0.76}}, {"cell": 2, "doubts": ["Some of these results are doubtful; see the notes after them."], "solution_energy_eV": {"PBEsol": -0.44, "RPBE": -0.37}, "barrier_eV": {"PBEsol": 1.42, "RPBE": 1.4}, "top_over_the_element_eV": {"PBEsol": 0.98, "RPBE": 1.03}, "end_over_start_eV": {"PBEsol": 0.46, "RPBE": 0.29}, "log10_of_the_hop's_rate_per_s": {"100 °C": {"r²SCAN": -8.0, "PBEsol": -6.3, "RPBE": -6.0, "spread": 2.0}, "400 °C": {"r²SCAN": 1.6, "PBEsol": 2.5, "RPBE": 2.7, "spread": 1.1}}, "host_settled_by_eV": {"r²SCAN": 1.34}, "in_r²SCAN": {"start's_distance_from_the_void_Å": 0.9, "at_the_start": {"neighbours": {"N": {"count": 1, "shortest_Å": 2.09, "mean_Å": 2.09}, "Si": {"count": 2, "shortest_Å": 2.42, "mean_Å": 2.48}, "Ta": {"count": 7, "shortest_Å": 2.6, "mean_Å": 2.88}}, "charge_e": -1.33, "volume_Å³": 20.1, "moment_μB": 0.0}, "host_atoms_displaced_over_1_Å_at_the_start": {"N": 1, "Si": 1, "Ta": 1}, "rise_in_the_cell's_pressure_on_insertion_GPa": 1.37, "estimated_change_at_a_relaxed_volume_eV": {"solution_energy": -0.01, "barrier": -0.01}, "at_the_top": {"neighbours": {"N": {"count": 3, "shortest_Å": 2.08, "mean_Å": 2.15}, "Si": {"count": 2, "shortest_Å": 2.31, "mean_Å": 2.57}, "Ta": {"count": 6, "shortest_Å": 2.78, "mean_Å": 2.93}}, "charge_e": -0.63, "volume_Å³": 19.1, "moment_μB": 0.0}, "moving_most_across_the_top": "the guest", "at_the_end": {"neighbours": {"N": {"count": 1, "shortest_Å": 2.04, "mean_Å": 2.04}, "Si": {"count": 3, "shortest_Å": 2.31, "mean_Å": 2.38}, "Ta": {"count": 5, "shortest_Å": 2.56, "mean_Å": 2.78}}, "charge_e": -1.76, "volume_Å³": 20.5, "moment_μB": 0.0}, "jump_Å": 3.56, "neighbours_left_behind": 8, "other_atoms_that_moved_over_1_Å": ["Si 1.1"], "band": [[0.0, 0.0], [0.8, 0.17], [0.9, 0.38], [1.9, 1.55], [2.5, 1.28], [2.7, 1.2], [2.6, 0.8], [3.1, 0.99], [3.4, 0.94], [3.5, 0.52], [3.6, 0.61]], "band's_warnings": ["neb_end_point"], "other_bands'_tops_eV": ["1.55", "1.55", "1.78", "2.39", "2.21 (unfinished)"], "moved_with_spin": false, "rise_in_the_cell's_pressure_from_start_to_top_GPa": 0.32}, "notes_on_the_results": {"doubts": ["The host settled by 1.3 eV around this guest, so its cell is no longer quite the one that other guests met."]}}, {"cell": 2, "took_the_site_of_a_host_atom": "Si", "solution_energy_eV": {"r²SCAN": -0.1, "PBEsol": 0.02, "RPBE": -0.17}, "barrier_eV": {"r²SCAN": 1.47, "PBEsol": 1.35, "RPBE": 1.39}, "top_over_the_element_eV": {"r²SCAN": 1.36, "PBEsol": 1.36, "RPBE": 1.22}, "end_over_start_eV": {"r²SCAN": 0.95, "PBEsol": 0.95, "RPBE": 0.98}, "log10_of_the_hop's_rate_per_s": {"100 °C": {"r²SCAN": -6.9, "PBEsol": -5.3, "RPBE": -5.9, "spread": 1.6}, "400 °C": {"r²SCAN": 2.2, "PBEsol": 3.1, "RPBE": 2.7, "spread": 0.9}}, "in_r²SCAN": {"start's_distance_from_the_void_Å": 2.3, "at_the_start": {"neighbours": {"Si": {"count": 2, "shortest_Å": 2.32, "mean_Å": 2.37}, "Ta": {"count": 6, "shortest_Å": 2.62, "mean_Å": 2.85}}, "charge_e": -1.87, "volume_Å³": 23.6, "moment_μB": 0.0, "atoms_near": "Si 0.79 1.38 -1.69; Si -1.52 0.03 1.87; Ta -1.20 -1.79 -1.50; Ta 1.98 -1.12 -1.64; Ta -2.62 1.13 -0.12; Ta 1.89 -1.69 1.36; Ta 0.12 2.93 0.29; Ta 0.61 0.79 2.80; Si -0.15 -1.68 2.83; Si -2.71 -1.85 0.80; N 1.47 2.52 1.74; N 2.48 0.04 2.46; N 0.36 -1.96 -2.94"}, "host_atoms_displaced_over_1_Å_at_the_start": {"Si": 1}, "rise_in_the_cell's_pressure_on_insertion_GPa": 2.44, "estimated_change_at_a_relaxed_volume_eV": {"solution_energy": -0.13, "barrier": 0.02}, "at_the_top": {"neighbours": {"Si": {"count": 2, "shortest_Å": 2.28, "mean_Å": 2.31}, "Ta": {"count": 9, "shortest_Å": 2.62, "mean_Å": 3.1}}, "charge_e": -2.0, "volume_Å³": 24.2, "moment_μB": 0.0, "atoms_near": "Si -1.06 -1.12 1.68; Si 0.79 1.91 -1.09; Ta 1.69 -1.80 -0.89; Ta -1.51 -2.27 -0.67; Ta -0.28 2.61 1.15; Ta -0.58 -0.52 -2.83; Ta -2.83 0.58 0.76; Ta 2.98 1.28 -0.17; N 0.00 -2.48 -2.18; Ta 1.55 -2.22 2.08; N 3.36 -0.68 0.05; N -2.85 1.59 -1.09; N 1.12 2.08 2.52; Ta 0.22 0.34 3.46; Ta -1.36 2.41 -2.21"}, "moving_most_across_the_top": "Si, 2.3 Å from the guest", "at_the_end": {"neighbours": {"Si": {"count": 2, "shortest_Å": 2.35, "mean_Å": 2.36}, "Ta": {"count": 7, "shortest_Å": 2.67, "mean_Å": 2.79}}, "charge_e": -2.0, "volume_Å³": 21.3, "moment_μB": 0.0}, "jump_Å": 2.32, "neighbours_left_behind": 3, "other_atoms_that_moved_over_1_Å": ["Si 2.7", "Si 1.5", "Ta 1.4", "Ta 1.4", "Si 1.1"], "band": [[0.0, 0.0], [0.3, 0.34], [1.0, 1.45], [1.6, 0.63], [1.7, 0.34], [1.7, 0.86], [1.8, 0.62], [1.8, 0.88], [1.8, 0.75], [2.0, 1.13], [2.3, 1.04]], "band's_warnings": ["neb_end_point"], "other_bands'_tops_eV": ["1.45", "2.46 (unfinished)", "2.81 (unfinished)", "4.12 (unfinished)"], "moved_with_spin": false, "rise_in_the_cell's_pressure_from_start_to_top_GPa": -0.21}}, {"cell": 3, "solution_energy_eV": {"r²SCAN": -0.05, "PBEsol": 0.19, "RPBE": 0.09}, "barrier_eV": {"r²SCAN": 0.86, "PBEsol": 0.69, "RPBE": 0.78}, "top_over_the_element_eV": {"r²SCAN": 0.8, "PBEsol": 0.89, "RPBE": 0.88}, "end_over_start_eV": {"r²SCAN": -0.27, "PBEsol": -0.58, "RPBE": -0.43}, "log10_of_the_hop's_rate_per_s": {"100 °C": {"r²SCAN": 1.3, "PBEsol": 3.5, "RPBE": 2.3, "spread": 2.2}, "400 °C": {"r²SCAN": 6.7, "PBEsol": 7.9, "RPBE": 7.3, "spread": 1.2}}, "host_settled_in_another_run_by_eV": {"r²SCAN": 0.23}, "in_r²SCAN": {"start's_distance_from_the_void_Å": 0.3, "at_the_start": {"neighbours": {"N": {"count": 2, "shortest_Å": 2.08, "mean_Å": 2.14}, "Si": {"count": 2, "shortest_Å": 2.38, "mean_Å": 2.43}, "Ta": {"count": 6, "shortest_Å": 2.57, "mean_Å": 2.86}}, "charge_e": -1.18, "volume_Å³": 19.5, "moment_μB": 0.0, "atoms_near": "N -0.87 1.29 1.38; N 0.60 -1.68 1.29; Si -0.52 -1.62 -1.68; Si 2.03 1.39 -0.21; Ta -1.60 -0.83 1.83; Ta 0.52 0.79 -2.41; Ta 1.91 -1.84 -0.46; Ta -0.34 2.81 0.08; Ta -2.67 -0.13 -1.44; N -0.53 2.67 -1.95; Ta 1.36 -1.03 3.02; N -0.58 -0.37 3.47; Ta 0.03 1.68 3.17"}, "host_atoms_displaced_over_1_Å_at_the_start": {"N": 1}, "rise_in_the_cell's_pressure_on_insertion_GPa": 1.84, "estimated_change_at_a_relaxed_volume_eV": {"solution_energy": -0.07, "barrier": 0.01}, "at_the_top": {"neighbours": {"N": {"count": 2, "shortest_Å": 2.01, "mean_Å": 2.05}, "Si": {"count": 2, "shortest_Å": 2.43, "mean_Å": 2.46}, "Ta": {"count": 7, "shortest_Å": 2.6, "mean_Å": 2.92}}, "charge_e": -0.96, "volume_Å³": 18.8, "moment_μB": 0.0}, "moving_most_across_the_top": "N, 2.0 Å from the guest", "at_the_end": {"neighbours": {"N": {"count": 1, "shortest_Å": 2.21, "mean_Å": 2.21}, "Si": {"count": 2, "shortest_Å": 2.4, "mean_Å": 2.43}, "Ta": {"count": 9, "shortest_Å": 2.72, "mean_Å": 3.02}}, "charge_e": -1.48, "volume_Å³": 21.1, "moment_μB": 0.0}, "jump_Å": 2.2, "neighbours_left_behind": 4, "other_atoms_that_moved_over_1_Å": ["N 1.6", "Si 1.4", "Si 1.4", "Si 1.3", "Ta 1.0"], "band": [[0.0, 0.0], [0.1, 0.22], [0.3, 0.77], [0.4, 0.16], [0.5, 0.17], [0.8, 0.41], [1.2, 0.49], [1.8, 0.15], [2.2, -0.05], [2.2, -0.24], [2.2, -0.52]], "other_bands'_tops_eV": ["1.29", "1.75 (unfinished)", "2.67 (unfinished)"], "moved_with_spin": false, "rise_in_the_cell's_pressure_from_start_to_top_GPa": -0.18}}, {"cell": 3, "took_the_site_of_a_host_atom": "Si", "solution_energy_eV": {"r²SCAN": -0.6, "PBEsol": -0.17, "RPBE": -0.38}, "barrier_eV": {"r²SCAN": 1.95, "PBEsol": 2.07, "RPBE": 1.7}, "top_over_the_element_eV": {"r²SCAN": 1.35, "PBEsol": 1.9, "RPBE": 1.32}, "end_over_start_eV": {"r²SCAN": 0.96, "PBEsol": 1.03, "RPBE": 0.65}, "log10_of_the_hop's_rate_per_s": {"100 °C": {"r²SCAN": -13.4, "PBEsol": -15.1, "RPBE": -10.1, "spread": 5.0}, "400 °C": {"r²SCAN": -1.5, "PBEsol": -2.4, "RPBE": 0.4, "spread": 2.8}}, "in_r²SCAN": {"start's_distance_from_the_void_Å": 2.3, "at_the_start": {"neighbours": {"Si": {"count": 3, "shortest_Å": 2.37, "mean_Å": 2.41}, "Ta": {"count": 8, "shortest_Å": 2.71, "mean_Å": 2.99}}, "charge_e": -1.93, "volume_Å³": 22.4, "moment_μB": 0.0, "atoms_near": "Si 0.01 -0.80 2.23; Si -1.87 -0.11 -1.52; Si -1.53 1.89 -0.15; N 2.63 -0.28 0.28; Ta 0.26 1.59 -2.18; Ta -0.14 -1.92 -2.09; Ta -2.27 -1.58 0.83; Ta 1.74 -2.23 0.76; Ta -1.81 1.05 2.27; Ta 2.49 -0.73 -1.70; Ta 2.45 1.93 -0.32; Ta 2.26 0.29 2.27; N -1.01 2.82 1.36; N 1.74 -2.66 -1.36"}, "host_atoms_displaced_over_1_Å_at_the_start": {"Si": 2}, "rise_in_the_cell's_pressure_on_insertion_GPa": 2.56, "estimated_change_at_a_relaxed_volume_eV": {"solution_energy": -0.15, "barrier": -0.08}, "at_the_top": {"neighbours": {"N": {"count": 2, "shortest_Å": 2.37, "mean_Å": 2.47}, "Si": {"count": 2, "shortest_Å": 2.32, "mean_Å": 2.35}, "Ta": {"count": 6, "shortest_Å": 2.68, "mean_Å": 2.84}}, "charge_e": -1.58, "volume_Å³": 20.4, "moment_μB": 0.0, "atoms_near": "Si -0.79 -2.14 0.40; N 1.97 0.94 0.90; Si -2.13 0.81 -0.72; N 1.99 -1.60 -0.30; Ta -0.05 1.52 2.20; Ta -0.34 0.21 -2.67; Ta 1.78 -1.05 1.76; N -1.88 1.80 0.92; Ta 2.34 0.95 -1.16; Ta -2.28 -0.28 1.63; N -1.71 2.04 -1.94; Ta -0.72 3.27 -0.11; N 1.87 -0.16 -2.99; Si -2.57 -1.21 -2.18; Ta 1.82 -2.13 -2.23"}, "moving_most_across_the_top": "Si, 2.3 Å from the guest", "at_the_end": {"neighbours": {"N": {"count": 1, "shortest_Å": 2.14, "mean_Å": 2.14}, "Si": {"count": 3, "shortest_Å": 2.29, "mean_Å": 2.41}, "Ta": {"count": 7, "shortest_Å": 2.69, "mean_Å": 2.88}}, "charge_e": -1.72, "volume_Å³": 19.8, "moment_μB": 0.0}, "jump_Å": 2.23, "neighbours_left_behind": 5, "other_atoms_that_moved_over_1_Å": ["Si 1.9", "Si 1.7"], "band": [[0.0, 0.0], [0.1, 0.33], [0.3, 1.21], [0.3, 1.21], [0.2, 0.86], [0.7, 0.67], [1.5, 2.0], [2.0, 1.31], [2.2, 0.79], [2.2, 0.71], [2.2, 0.9]], "band's_warnings": ["neb_end_point"], "other_bands'_tops_eV": ["2.20", "2.37 (unfinished)", "3.61 (unfinished)", "3.78 (unfinished)", "3.20 (unfinished)"], "moved_with_spin": false, "rise_in_the_cell's_pressure_from_start_to_top_GPa": 0.63}}], "run_times": ["a search for paths on the learned potential PET-MAD-S 1.6 (111 atoms): 7,968 s on 16 vCPUs (AMD EPYC).", "r²SCAN relaxations and elastic bands in our DFT code, for a guest in a void, 14 runs (111 atoms): 49 to 171 s each on one H200.", "searches for saddles and their ends with a learned potential, and not DFT, 7 runs (111 atoms): 63 to 149 s each on one shared H100.", "searches for lower electronic states, and single points in r²SCAN, PBEsol and RPBE, in our DFT code, 8 runs (110 to 111 atoms): 46 to 142 s each on one H200.", "a search for paths on the learned potential PET-MAD-S 1.6 (111 atoms): 4,542 s on 4 vCPUs (AMD EPYC).", "r²SCAN relaxation of an element's crystal in our DFT code (1 atoms): 9 s on 8 vCPUs (AMD EPYC).", "PBEsol relaxation of an element's crystal in our DFT code (1 atoms): 7 s on 8 vCPUs (AMD EPYC).", "RPBE relaxation of an element's crystal in our DFT code (1 atoms): 7 s on 8 vCPUs (AMD EPYC).", "searches for lower electronic states, and single points in r²SCAN, PBEsol and RPBE, in our DFT code, 3 runs (110 atoms): 1,049 to 1,644 s each on 16 vCPUs (AMD EPYC)."]}